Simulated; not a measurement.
{"formula": "K2CuPd3F12", "space_group": "C2/m", "property": "electric field gradients and quadrupole couplings", "method": {"name": "r²SCAN+U (U = 3 eV on Cu)", "program": "dft", "known_error": "In our tests on 74 crystals, none a known magnet or with a U, 83 quadrupole couplings lay typically 10% from the measured ones, but small ones can be far off, and in four salts with nearly degenerate d orbitals Fe's Mössbauer splittings were mostly 1.6 to 3 times too large."}, "notes": ["The gradients are for atoms at rest. Vzz is the tensor's principal value of largest size. A coupling is the size of eQVzz/h, for the isotope's tabulated quadrupole moment Q (Stone, IAEA, INDC(NDS)-0833, 2021). A site's number counts its element's sites in the structure's order.", "The gradients are those of the magnetic state, whose order, uneven filling of the orbitals or slight distortion can give a site a gradient or an asymmetry that the structure's symmetry forbids. Where it makes a site's atoms differ, the largest is given. An NQR line leaves out the hyperfine field of that order, which would split it.", "The remaining notes are on the crystal's structure and ground state.", "r²SCAN+U can choose the wrong magnetic order, or give one to a crystal that really has none.", "Where Cu is beyond divalent, the gap and the moments can be false: r²SCAN with a U gave both to LaCuO₃, whose films are paramagnetic metals (Wang et al., arXiv:2504.07369, 2025).", "With a U, an order of the d orbitals can distort a crystal far more than it really does."], "caution": "Some of these results are doubtful; see the notes after them.", "values": {"sites": {"K": {"Vzz_1e21_V_per_m2": -0.65, "asymmetry": 0.82, "isotope": "39K", "quadrupole_coupling_size_MHz": 0.953, "highest_NQR_line_MHz": 0.527}, "Cu": {"Vzz_1e21_V_per_m2": -18.5, "asymmetry": 0.04, "Vzz_axis": "at 90° to its shortest bond (to F)", "isotope": "63Cu", "quadrupole_coupling_size_MHz": 98.2, "highest_NQR_line_MHz": 49.1}, "Pd1": {"Vzz_1e21_V_per_m2": null}, "Pd2": {"Vzz_1e21_V_per_m2": null}, "F1": {"Vzz_1e21_V_per_m2": 21.1, "asymmetry": 0.13}, "F2": {"Vzz_1e21_V_per_m2": -8.81, "asymmetry": 0.84}, "F3": {"Vzz_1e21_V_per_m2": 20.5, "asymmetry": 0.28}, "F4": {"Vzz_1e21_V_per_m2": 10.9, "asymmetry": 0.67}}}, "structure": {"cell": {"a": 12.596, "b": 7.376, "c": 7.914, "beta": 125.67}, "sites": [["K", "4i", 0.3628, 0, 0.7159], ["Cu", "2a", 0, 0, 0], ["Pd", "2c", 0, 0, 0.5], ["Pd", "4e", 0.25, 0.25, 0], ["F", "4i", 0.0749, 0, 0.3467], ["F", "4i", 0.355, 0, 0.0669], ["F", "8j", 0.126, 0.1873, 0.6749], ["F", "8j", 0.1269, 0.1849, 0.0939]], "relaxed_in": "r²SCAN+U (U = 3 eV on Cu)", "starting_structure": "a calculated one from the Alexandria database"}, "ground_state": {"method": "r²SCAN+U", "program": "dft", "energy_above_hull_meV_per_atom": 61, "magnetic_order": "antiferromagnetic"}, "notes_on_the_results": {"notes": ["In 10²¹ V/m², Vzz comes out as −1.41 (asymmetry 0.25) at Pd1 and +8.49 (asymmetry 0.03) at Pd2. That isn't given as a value, since it's what is left of large parts that cancel, on which our codes have disagreed.", "By Löwdin's projections, Cu's d orbitals hold 9.16 electrons, and dxy + dx²−y² − (dxz + dyz)/2 − dz² is −0.73, with z along the axis of Vzz. These counts move charge from anions to cations, so they compare only between sites with like neighbours, and to about 0.03 electron. A positive imbalance makes Vzz more positive, but uneven p orbitals, which aren't counted, often outweigh it.", "Where the asymmetry is near 1, Vzz's sign and axis say little.", "The remaining notes are on the crystal's structure and ground state.", "The crystal's relaxation began in space group R-3m with 18 atoms in the primitive cell, and didn't keep that symmetry.", "The electrons with a U may settle in several states, and this is the lowest that a search found in this cell.", "The crystal has moments on Pd, which has no U, and in our tests on such compounds the gap in r²SCAN+U was typically a third of HSE06's."]}, "run_times": {"this_property": ["r²SCAN+U single point with electric field gradients (36 atoms, 72 k-points, spin-polarised): 96 s on 16 vCPUs (Intel Xeon).", "r²SCAN+U single point (36 atoms, 72 k-points, spin-polarised): 2.2 min on 16 vCPUs (Intel Xeon).", "Together these used 61 vCPU-minutes."]}}